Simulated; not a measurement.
{"formula": "Bi2MnTiO6", "space_group": "R3", "property": "Bader charges", "method": {"name": "r²SCAN+U (U = 1.7 eV on Mn and 1.4 eV on Ti), with Bader's analysis of the density", "program": "our DFT code", "known_error": "In our tests on over 100 crystals, our DFT code's and VASP's mean charges of an element differed by 0.01 e in the median, and by about 0.3 e at most, in perchlorates, where our DFT code's match a calculation with all the electrons."}, "notes": ["A Bader charge is not an oxidation state: in a salt it's usually smaller, and in an alloy it also counts how the atoms share the space.", "Our own script averages the atoms' charges, and gives any maximum of the density on a bond between two like atoms of a non-metal or metalloid to those atoms.", "The values leave out spin–orbit coupling.", "The remaining notes are on the crystal's structure and ground state.", "In our tests on oxides, the gap in r²SCAN with a U missed measured ones by 0.5 eV on average, and was about as often too wide as too narrow.", "With spin–orbit coupling a gap in r²SCAN+U is usually too narrow, so it needn't be nearer the real one than the gap without.", "r²SCAN+U can choose the wrong magnetic order, or give one to a crystal that really has none."], "structure": {"cell": {"a": 5.677, "c": 14.164}, "sites": [["Bi", "3a", 0, 0, 0], ["Bi", "3a", 0, 0, 0.496], ["Mn", "3a", 0, 0, 0.7207], ["Ti", "3a", 0, 0, 0.2161], ["O", "9b", -0.0018, 0.5672, 0.9429], ["O", "9b", 0.0985, 0.3733, 0.7811]], "relaxed_in": "r²SCAN+U (U = 1.7 eV on Mn and 1.4 eV on Ti)", "starting_structure": "a calculated one from the Alexandria database"}, "values": {"mean_charges_e": {"Bi": 1.94, "Mn": 1.54, "Ti": 2.34, "O": -1.29}, "mean_basin_volumes_Å3": {"Bi": 18.2, "Mn": 9.9, "Ti": 7.0, "O": 13.1}}, "ground_state": {"method": "r²SCAN+U", "program": "our DFT code", "energy_above_hull_meV_per_atom": 22, "magnetic_order": "antiferromagnetic"}, "run_times": {"this_property": ["Our DFT code, r²SCAN+U single point with Bader charges (20 atoms, 200 k-points, spin-polarised): 98 s on 16 vCPUs (AMD EPYC)."]}}